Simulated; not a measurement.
{"formula": "Ni3Pd", "space_group": "I4/mmm", "property": "Bader charges", "method": {"name": "r²SCAN, with Bader's analysis of the density", "program": "our DFT code", "known_error": "In our tests on over 100 crystals, our DFT code's and VASP's mean charges of an element differed by 0.01 e in the median, and by about 0.3 e at most, in perchlorates, where our DFT code's match a calculation with all the electrons."}, "notes": ["A Bader charge is not an oxidation state: in a salt it's usually smaller, and in an alloy it also counts how the atoms share the space.", "Our own script averages the atoms' charges, and gives any maximum of the density on a bond between two like atoms of a non-metal or metalloid to those atoms.", "Electrons between the atoms, as in an electride, count as an atom's unless the density has a maximum there.", "The remaining notes are on the crystal's structure and ground state.", "r²SCAN can give a metal moments that are too large, or that the real one lacks, and can choose the wrong order."], "structure": {"cell": {"a": 3.61, "c": 7.205}, "sites": [["Ni", "2a", 0, 0, 0], ["Ni", "4d", 0, 0.5, 0.25], ["Pd", "2b", 0, 0, 0.5]], "relaxed_in": "r²SCAN", "starting_structure": "a calculated one from the Alexandria database"}, "values": {"mean_charges_e": {"Ni": 0.13, "Pd": -0.39}, "mean_basin_volumes_Å3": {"Ni": 10.8, "Pd": 14.7}}, "ground_state": {"method": "r²SCAN", "program": "our DFT code", "energy_above_hull_meV_per_atom": 48, "magnetic_order": "ferromagnetic"}, "run_times": {"this_property": ["Our DFT code, r²SCAN single point with Bader charges (4 atoms, 4,500 k-points, spin-polarised): 70 s on 4 vCPUs (AMD EPYC)."]}}